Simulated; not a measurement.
{"formula": "ZnAu2F8", "space_group": "P2_1/c", "property": "Mössbauer parameters", "of": {"nucleus": "197Au"}, "method": {"name": "r²SCAN", "program": "dft", "known_error": "Those of linear gold(I) were 11 to 38% too small, and those of square-planar gold(III) up to 1.9 mm/s off, most of all where the measured one is near zero."}, "notes": ["Spin–orbit coupling is left out, which can move the gradients at and beside Au. In our tests it moved some heavy elements' by next to nothing, and Bi's in Bi₂Se₃ by over half.", "The remaining notes are on the crystal's structure and ground state.", "In our tests on compounds of Rh, Ir, Pd, Pt or Au with oxygen or a halogen, the gap in r²SCAN was typically 30 to 50% narrower than HSE06's, which may itself be too wide."], "caution": "The crystal's structure or ground state is in some doubt; see the notes after the results.", "structure": {"cell": {"a": 5.517, "b": 5.509, "c": 10.777, "beta": 109.73}, "sites": [["Zn", "2a", 0, 0, 0], ["Au", "4e", 0.3673, 0.2057, 0.3367], ["F", "4e", 0.0674, 0.1004, 0.1914], ["F", "4e", 0.1657, 0.2052, 0.4561], ["F", "4e", 0.329, 0.6902, 0.5199], ["F", "4e", 0.4357, 0.7006, 0.2783]], "relaxed_in": "r²SCAN", "starting_structure": "a measured one from the Crystallography Open Database"}, "values": {"sites": {"Au": {"isomer_shift_mm_per_s": null, "quadrupole_splitting_mm_per_s": -2.77, "Vzz_1e21_V_per_m2": -26.1, "asymmetry": 0.09, "Vzz_axis": "at 90° to its shortest bond (to F)"}}}, "ground_state": {"method": "r²SCAN", "program": "dft", "energy_above_hull_meV_per_atom": 0, "magnetic_order": "none"}, "notes_on_the_results": {"notes": ["The parameters are for atoms at rest. Velocities are for the γ ray of 77.3 keV. The splitting has the sign of eQVzz, for the ground level's tabulated quadrupole moment Q of +547 mb (Stone, IAEA, INDC(NDS)-0833, 2021).", "At Au the isomer shift comes out as −1.06 mm/s.", "By Löwdin's projections in the DFT code, Au's d orbitals hold 8.82 electrons, and dxy + dx²−y² − (dxz + dyz)/2 − dz² is −0.92, with z along the axis of Vzz. These counts move charge from anions to cations, so they compare only between sites with like neighbours, and to about 0.03 electron. A positive imbalance makes Vzz more positive, but uneven p orbitals, which aren't counted, often outweigh it.", "The isomer shift is against a source in Pt, from the density at the nucleus by a straight line that is fitted to the measured shifts of 12 sites. It misses those by nearly a fifth of their range, so the shift isn't given as a value.", "The remaining notes are on the crystal's structure and ground state.", "Learned potentials relaxed some other structures of this formula and put them higher, and DFT didn't calculate them, so one may still be lower."]}, "run_times": {"this_property": ["r²SCAN single point with electric field gradients (22 atoms, 140 k-points): 32 s on 4 vCPUs (Intel Xeon).", "r²SCAN single point (22 atoms, 140 k-points): 11 s on 16 vCPUs (AMD EPYC).", "Together these used 5.1 vCPU-minutes."]}}